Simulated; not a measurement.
{"series": "Loss of NMe2 from In(NMe2)Z2 as a radical, in the gas", "what_changes": "the ligand Z, which stays", "about": "These values are gathered from the members' own records, and the series may have further members that aren't given here. A pair of members is compared in the methods that have both. The methods disagree on it if two put it in opposite orders, each by more than any stated margin, and it's otherwise too close to tell if one is within that margin. Signs are counted likewise. A percentage is null where the mean size is within the margin. Agreement between methods doesn't show that they're right.", "quantities": [{"quantity": "the reaction's enthalpy at 298 K, in kJ/mol", "methods_and_checks": ["Single points, in Gaussian bases, on PBE0-D3(BJ) structures, with shared vibrational and spin–orbit terms. CCSD(T) is in a triple-zeta basis, with MP2's correction to quadruple zeta. A member may never have been made. The check that follows covers only the members that are marked as within it. On 36 measured main-group bond enthalpies (nearly all to H, halogens or alkyls, and none of them to Ga or In), ωB97M-V is off by a mean of 10 kJ/mol (3.1%), and passes the marks that were set beforehand."], "members": [{"member": "InH2(NMe2) (Z = H)", "ωB97M-V": 266.3, "PBE0-D3(BJ)": 253.0, "r²SCAN-D4": 243.5, "ωB97M(2)": 276.0, "CCSD(T)": 274.9}, {"member": "InMe2(NMe2) (Z = Me)", "ωB97M-V": 264.9, "PBE0-D3(BJ)": 249.7, "r²SCAN-D4": 238.7, "ωB97M(2)": 273.2, "CCSD(T)": 272.4}, {"member": "InCl2(NMe2) (Z = Cl)", "ωB97M-V": 231.7, "PBE0-D3(BJ)": 215.0, "r²SCAN-D4": 202.9, "ωB97M(2)": 241.1, "CCSD(T)": 238.9}, {"member": "In(NH2)2(NMe2) (Z = NH2, amido)", "ωB97M-V": 239.0, "PBE0-D3(BJ)": 221.1, "r²SCAN-D4": 204.1, "ωB97M(2)": 245.8, "CCSD(T)": 244.9}, {"member": "In(NMe2)3 (Z = NMe2, dimethylamido)", "note": "The DFT code warned of In(NMe2)2 in CCSD(T) (large singles), so that method's value is less sure.", "ωB97M-V": 232.4, "PBE0-D3(BJ)": 206.3, "r²SCAN-D4": 180.1, "ωB97M(2)": 237.4, "CCSD(T)": 234.0}, {"member": "In(NMe2)(OH)2 (Z = OH, hydroxo)", "ωB97M-V": 222.8, "PBE0-D3(BJ)": 205.5, "r²SCAN-D4": 189.5, "ωB97M(2)": 230.2, "CCSD(T)": 231.4}, {"member": "In(NMe2)(OiPr)2 (Z = OiPr, isopropoxo)", "ωB97M-V": 226.7, "PBE0-D3(BJ)": 205.0, "r²SCAN-D4": 187.8, "ωB97M(2)": 233.6, "CCSD(T)": 234.2}], "agreement": {"margin": 4.0, "all methods": {"on_each_member's_sign": {"agree": 7, "disagree": 0}, "on_each_pair's_order": {"agree": 15, "disagree": 2, "too_close_to_tell": 4}}, "PBE0-D3(BJ) against ωB97M-V": {"on_each_member's_sign": {"agree": 7, "disagree": 0}, "on_each_pair's_order": {"agree": 16, "disagree": 0, "too_close_to_tell": 5}, "mean_difference": -18.3, "mean_absolute_difference_as_percent_of_the_mean_size": 7.6, "mean_absolute_difference_in_changes_between_members_as_percent_of_their_mean_size": 24.6}, "r²SCAN-D4 against ωB97M-V": {"on_each_member's_sign": {"agree": 7, "disagree": 0}, "on_each_pair's_order": {"agree": 15, "disagree": 2, "too_close_to_tell": 4}, "mean_difference": -33.9, "mean_absolute_difference_as_percent_of_the_mean_size": 14.1, "mean_absolute_difference_in_changes_between_members_as_percent_of_their_mean_size": 56.0}, "ωB97M(2) against ωB97M-V": {"on_each_member's_sign": {"agree": 7, "disagree": 0}, "on_each_pair's_order": {"agree": 17, "disagree": 0, "too_close_to_tell": 4}, "mean_difference": 7.64, "mean_absolute_difference_as_percent_of_the_mean_size": 3.2, "mean_absolute_difference_in_changes_between_members_as_percent_of_their_mean_size": 9.7}, "CCSD(T) against ωB97M-V": {"on_each_member's_sign": {"agree": 7, "disagree": 0}, "on_each_pair's_order": {"agree": 16, "disagree": 0, "too_close_to_tell": 5}, "mean_difference": 6.7, "mean_absolute_difference_as_percent_of_the_mean_size": 2.8, "mean_absolute_difference_in_changes_between_members_as_percent_of_their_mean_size": 12.5}}}, {"quantity": "the length of the bond that breaks, in Å", "methods_and_checks": ["Relaxed in PBE0-D3(BJ), in the DFT code. On 33 measured gas-phase bond lengths, PBE0-D3(BJ) is off by a mean of 0.009 Å (0.5%), and passes the marks that were set beforehand."], "members": [{"member": "InH2(NMe2) (Z = H)", "PBE0-D3(BJ)": 2.019}, {"member": "InMe2(NMe2) (Z = Me)", "PBE0-D3(BJ)": 2.035}, {"member": "InCl2(NMe2) (Z = Cl)", "PBE0-D3(BJ)": 1.985}, {"member": "In(NH2)2(NMe2) (Z = NH2, amido)", "PBE0-D3(BJ)": 2.014}, {"member": "In(NMe2)3 (Z = NMe2, dimethylamido)", "PBE0-D3(BJ)": 2.021}, {"member": "In(NMe2)(OH)2 (Z = OH, hydroxo)", "PBE0-D3(BJ)": 1.988}, {"member": "In(NMe2)(OiPr)2 (Z = OiPr, isopropoxo)", "PBE0-D3(BJ)": 2.001}]}]}